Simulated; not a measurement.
{"series": "Sharp joins with Rh2Si-terminated RhSi(101)", "what_changes": "the other conductor, and with it the match of the lattices", "about": "These values are gathered from the members' own records, and the series may have further members that aren't given here. A pair of members is compared in the methods that have both. The methods disagree on it if two put it in opposite orders, each by more than any stated margin, and it's otherwise too close to tell if one is within that margin. Signs are counted likewise. A percentage is null where the mean size is within the margin. Agreement between methods doesn't show that they're right.", "quantities": [{"quantity": "the specific resistance at 300 K, in fΩ m²", "methods_and_checks": [{"for": ["Cu(111)", "Ir(111)", "Mo(110)", "Rh(111)", "Ru(0001)", "W(110)"], "about": "Landauer transmission at zero bias between perfect leads, by plane-wave DFT, with every method on one structure. The value is 1/G − (1/G₁ + 1/G₂)/2, where G₁ and G₂ are the ballistic conductances of the two leads alone. This method missed its lab check. On sharp joins of 27 pairs of elemental metals, the main method differed from the resistances measured in cold, mostly sputtered multilayers by a factor of 1.8 on average, with 16 too high, and several off by over threefold. A magnet counted by a quarter of the sum of its two spins' resistances. Without the 4 pairs that mix most in those samples the mean factor was 1.6. Where two pairs' measurements differ by over 75%, it ordered them rightly 83% of the time. Through a layer of h-BN it was many orders of magnitude under the one measurement, whose transferred sheet may not have been in clean contact. We found no usable measurement for a conducting liner, a residue or a compound's join."}, {"for": ["Co(0001)"], "about": "Landauer transmission at zero bias between perfect leads, by plane-wave DFT, with every method on one structure. The value is 1/G − (1/G₁ + 1/G₂)/2, where G₁ and G₂ are the ballistic conductances of the two leads alone. In a magnet each spin's resistance is found alone, and the two are combined in parallel. This method missed its lab check. On sharp joins of 27 pairs of elemental metals, the main method differed from the resistances measured in cold, mostly sputtered multilayers by a factor of 1.8 on average, with 16 too high, and several off by over threefold. A magnet counted by a quarter of the sum of its two spins' resistances. Without the 4 pairs that mix most in those samples the mean factor was 1.6. Where two pairs' measurements differ by over 75%, it ordered them rightly 83% of the time. Through a layer of h-BN it was many orders of magnitude under the one measurement, whose transferred sheet may not have been in clean contact. We found no usable measurement for a conducting liner, a residue or a compound's join."}], "members": [{"member": "Cu(111)", "note": "20:4 cells of Cu:RhSi, with their closest rows 10° apart and strains of up to 1.8%. In r²SCAN, PBEsol and LAK: a crystal has few channels. ", "r²SCAN": 5.34, "PBEsol": 5.37, "LAK": 5.42}, {"member": "Co(0001)"}, {"member": "Ir(111)", "note": "12:3 cells of Ir:RhSi, with their closest rows 0° apart and strains of up to 1.8%. In r²SCAN, PBEsol, LAK and PBEsol+SOC: a crystal's potential in the slab strays from its bulk's by over 0.15 eV somewhere, so the slab may be too short. In r²SCAN, PBEsol, LAK and PBEsol+SOC: a crystal has few channels. Other forms, in r²SCAN: 5.59 (0.00 J/m² higher).", "r²SCAN": 5.78, "PBEsol": 5.71, "LAK": 5.98, "PBEsol+SOC": 5.84}, {"member": "Mo(110)", "note": "8:2 cells of Mo:RhSi, with their closest rows 4° apart and strains of up to 2.7%. In r²SCAN, PBEsol and LAK: a crystal has few channels. ", "r²SCAN": 7.27, "PBEsol": 7.08, "LAK": 7.5}, {"member": "Rh(111)", "note": "12:3 cells of Rh:RhSi, with their closest rows 0° apart and strains of up to 2.4%. In r²SCAN, PBEsol and LAK: a crystal's potential in the slab strays from its bulk's by over 0.15 eV somewhere, so the slab may be too short. In r²SCAN, PBEsol and LAK: a crystal has few channels. ", "r²SCAN": 5.54, "PBEsol": 5.53, "LAK": 5.72}, {"member": "Ru(0001)", "note": "12:3 cells of Ru:RhSi, with their closest rows 0° apart and strains of up to 2.1%. In r²SCAN and LAK: a crystal's potential in the slab strays from its bulk's by over 0.15 eV somewhere, so the slab may be too short. In r²SCAN, PBEsol and LAK: a crystal has few channels. Other forms, in r²SCAN: 5.59 (0.00 J/m² higher).", "r²SCAN": 5.47, "PBEsol": 5.43, "LAK": 5.63}, {"member": "W(110)", "note": "11:3 cells of W:RhSi, with their closest rows 4° apart and strains of up to 2.2%. In r²SCAN and LAK: a crystal's potential in the slab strays from its bulk's by over 0.15 eV somewhere, so the slab may be too short. In r²SCAN and LAK: a crystal has few channels. Other forms, in r²SCAN: 6.93 (0.04 J/m² higher).", "r²SCAN": 5.68, "PBEsol": 5.46, "LAK": 6.03, "PBEsol+SOC": 5.76}]}, {"quantity": "the work of adhesion (the least, where several interfaces were parted), in J/m²", "methods_and_checks": ["Plane-wave DFT, at 0 K, with the other methods as single points. Works of adhesion missed our lab check, on 12 similar pairs, nearly all with Cu. Clean cells at 0 K differed from the measurements, most of which were made hot, by 99% of their size on average (10 too high)."], "members": [{"member": "Cu(111)", "note": "20:4 cells of Cu:RhSi, with their closest rows 10° apart and strains of up to 1.8%.", "r²SCAN": 2.67, "PBEsol": 2.89, "RPBE": 1.96}, {"member": "Co(0001)"}, {"member": "Ir(111)", "note": "12:3 cells of Ir:RhSi, with their closest rows 0° apart and strains of up to 1.8%.", "r²SCAN": 3.67, "PBEsol": 3.91, "RPBE": 2.94}, {"member": "Mo(110)", "note": "8:2 cells of Mo:RhSi, with their closest rows 4° apart and strains of up to 2.7%.", "r²SCAN": 3.88, "PBEsol": 4.18, "RPBE": 3.24}, {"member": "Rh(111)", "note": "12:3 cells of Rh:RhSi, with their closest rows 0° apart and strains of up to 2.4%.", "r²SCAN": 3.69, "PBEsol": 4.01, "RPBE": 2.98}, {"member": "Ru(0001)", "note": "12:3 cells of Ru:RhSi, with their closest rows 0° apart and strains of up to 2.1%.", "r²SCAN": 3.73, "PBEsol": 4.05, "RPBE": 3.04}, {"member": "W(110)", "note": "11:3 cells of W:RhSi, with their closest rows 4° apart and strains of up to 2.2%.", "r²SCAN": 3.92, "PBEsol": 4.2, "RPBE": 3.28}]}]}